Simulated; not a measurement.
{"formula": "Mg2Pd3In3", "space_group": "P6_3/mcm", "property": "relaxed structure and formation energy", "method": {"name": "r²SCAN", "program": "dft", "known_error": "On alloys and other crystals with few anions or none in our tests, it missed measured formation enthalpies by 0.05 eV per atom and volumes by 1.5% on average. Its competing phases and elements may have used any of our builds. Put on one zero, their energies agreed within 0.13 meV per atom in nine of ten, but about one magnetic run in fifty ended in another state."}, "notes": ["A learned potential took the relaxation's first steps, and DFT finished it. No distortion of lower symmetry was looked for, except any that an order of spins or orbitals brings, so the crystal may be unstable against one.", "The hull is built from a list of measured and predicted phases of these elements, in the same method. Most of those were relaxed by a learned potential and then loosely by DFT, which in a few left the potential's cell as it was.", "In our tests the cohesive energies of 22 transition metals missed by 0.4 eV per atom on average, and a compound carries its elements' errors in proportion.", "The states at the Fermi level are averaged over about 0.1 eV.", "The formation energy is relative to hcp Mg, fcc Pd (ferromagnetic in r²SCAN, unlike the real metal; the moments lower that metal by about 10 meV per Pd atom) and tetragonal In.", "Our list of phases has no other structure of this formula, so none was compared."], "values": {"formation_energy_eV_per_atom": -0.551, "energy_above_hull_meV_per_atom": 40, "cohesive_energy_eV_per_atom": 3.42, "band_gap_eV": 0.0, "states_at_fermi_level_per_eV_per_atom": 0.22, "unenhanced_sommerfeld_coefficient_mJ_per_K2_per_mol_of_atoms": 0.51, "density_g_per_cm3": 7.98, "volume_Å3_per_atom": 18.54, "magnetic_order": "none", "dimensions_of_bonding": 3, "is_polar": false, "nearest_neighbours_Å": {"Pd–In": 2.7, "Mg–Pd": 2.77}, "neighbours": {"Mg": "6 Pd at 2.77 Å, 2 Mg at 2.84 Å and 6 In at 3.29 Å", "Pd": "5 In (2 at 2.70, 1 at 2.73 and 2 at 3.06 Å), 4 Mg at 2.77 Å and 2 Pd at 3.25 Å", "In": "5 Pd (2 at 2.70, 1 at 2.73 and 2 at 3.06 Å), 4 Mg at 3.29 Å and 6 In (2 at 3.36 and 4 at 3.44 Å)"}, "lowest_mixture_of_other_formulas": [{"formula": "MgPd2In2", "space_group": "P-3m1", "share_of_atoms": 0.833, "formation_energy_eV_per_atom": -0.617, "structure_is_from": "Alexandria"}, {"formula": "Mg2PdIn", "space_group": "P4/mmm", "share_of_atoms": 0.167, "formation_energy_eV_per_atom": -0.461, "structure_is_from": "Alexandria"}], "energy_above_that_mixture_meV_per_atom": 40}, "structure": {"cell": {"a": 7.765, "c": 5.681}, "sites": [["Mg", "4d", "1/3", "2/3", 0], ["Pd", "6g", 0.3978, 0, 0.25], ["In", "6g", 0.7499, 0, 0.25]], "relaxed_in": "r²SCAN", "before_relaxation": {"source": "a calculated one from the Alexandria database", "space_group": "P6_3/mcm", "cell": {"a": 7.825, "c": 5.754}, "sites": [["Mg", "4d", "1/3", "2/3", 0], ["Pd", "6g", 0.3993, 0, 0.25], ["In", "6g", 0.7512, 0, 0.25]]}}, "notes_on_the_results": {"notes": ["The relaxed crystal is itself among the listed phases, one from Alexandria.", "No lower state came from starting with parallel spins."]}, "run_times": {"relaxation_and_ground_state": ["The learned potential PET-MAD, first guess at the structure, which DFT may not use (16 atoms): 19 s on 4 vCPUs (AMD EPYC).", "r²SCAN single point, 5 runs (16 atoms): from 9 s (36 k-points, spin-polarised) to 29 s (175 k-points, spin-polarised, light settings) on 4 vCPUs, summing to 86 s.", "r²SCAN relaxation, 2 runs (16 atoms): 27 s (441 k-points, 4 steps) and 37 s (175 k-points, 5 steps) on 4 vCPUs (Intel Xeon 6975P-C).", "r²SCAN single point with band energies (16 atoms, 175 k-points, bands at 96 k-points): 56 s on 4 vCPUs (Intel Xeon 6975P-C).", "Together these used 15 vCPU-minutes."]}}